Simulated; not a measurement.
{"formula": "Zr3Sn2Se8", "space_group": "C2/m", "property": "point defect", "of": {"defect": "interstitial H"}, "method": {"name": "DD-RSH-CAM supercell at one k-point, with the atoms held where r²SCAN+rVV10 left them after a search in PBEsol, and corrected for its size", "program": "VASP 6.6.1, with our DFT code for the band gap and the permittivities, and pydefect 0.10.1 for the correction", "known_error": "Hydrogen's levels were 0.13 eV from measured ones on average in eight semiconductors."}, "notes": ["Charges from +1 to −1 were calculated, in a supercell of 52 atoms whose images lie 10.2 Å apart. There, at one mean-value k-point, away from Γ, VASP relaxed eleven defect structures with PBEsol, and then, with r²SCAN+rVV10, the best at each charge that the defect held. A relaxation stops, often at its first step in the second functional, once it is predicted to gain under 4 meV more in the first or 8 meV in the second, and that gain is counted. One that runs out of steps may have up to 50 meV left. The size correction (after Kumagai and Oba) uses a static permittivity of 35 to 97 by axis.", "VASP then ran DD-RSH-CAM on three of the defect's structures and on the perfect cell, with the atoms held. Those are the states that were stable in r²SCAN or might become so, and the hybrid hasn't tested any other charge. The valence-band top is the perfect cell's highest level, moved by r²SCAN's step from its k-point to the true top, and the gap of 0.9 eV is DD-RSH-CAM's by our DFT code. These values leave out spin–orbit coupling, which hardly changes the ground state's gap. DD-RSH-CAM's share of exact exchange falls from 100% at short range to 8% at long range, which is the inverse of the crystal's electronic permittivity, and is half way between at 0.4 Å. Where a band edge is made of d levels whose shell isn't full, DD-RSH-CAM's gap can be far too wide: by 1 to 3 eV in the monoxides from MnO to NiO (Liu et al., 2020, J. Phys.: Condens. Matter 32, 015502). In our tests it is 0.7 eV too wide in TiO₂, whose shell is empty, and in LiCoO₂, whose cobalt has no moment, it is 6.5 eV where HSE06 gives 4.2.", "Only its likeliest places were calculated, so a lower one may have been missed. Only the nearest neighbours are listed, so longer bonds may be left out.", "A shallow level's depth isn't the hybrid's own, since the model takes its mass and permittivity from the study in r²SCAN."], "caution": "The crystal's structure or ground state is in some doubt; see the notes after the results.", "values": {"host_band_gap_eV": 0.85, "stable_charges": [1, 0], "transition_levels": [{"charges": "+1/0", "above_valence_band_eV": 0.85, "below_conduction_band_eV": 0.0, "kind": "shallow donor"}]}, "structure": {"cell": {"a": 14.494, "b": 7.68, "c": 6.749, "beta": 107.25}, "sites": [["Zr", "2a", 0, 0, 0], ["Zr", "4h", 0, 0.2623, 0.5], ["Sn", "4i", 0.2513, 0, 0.8341], ["Se", "4i", 0.1093, 0, 0.3982], ["Se", "4i", 0.3835, 0, 0.5614], ["Se", "8j", 0.1119, 0.2426, 0.9013]], "relaxed_in": "r²SCAN+rVV10", "starting_structure": "a calculated one from the Alexandria database"}, "ground_state": {"method": "r²SCAN+rVV10", "program": "our DFT code", "energy_above_hull_meV_per_atom": 82, "magnetic_order": "none"}, "notes_on_the_results": {"notes": ["As the Fermi level rises through the gap, the defect's charge goes from +1 to 0. (+1/0) is shallow: no deeper state of its electron was found, and a hydrogen-like model with a calculated band mass of 0.4 free-electron masses binds it by under 0.01 eV. No negative state was found to be stable in the gap (though the crossing (+1/−1) lies only 0.13 eV inside the conduction band).", "Counting from the valence-band top, the study from r²SCAN+rVV10's energies, in HSE06's gap of 0.9 eV, has (+1/−1) at 0.81 eV. That puts (+1/−1) 0.09 eV below HSE06's conduction-band bottom.", "At a charge of +1, it has 1 Se at 1.48 Å.", "The remaining notes are on the crystal's structure and ground state.", "At its size, the gap in r²SCAN+rVV10 is typically 20 to 40% too narrow, by our tests, and can be under half the real one."]}, "run_times": {"this_property": ["Our DFT code, r²SCAN DFPT permittivity and Born charges with their ground state (13 atoms, 72 k-points, 252-point k-mesh for the density and further k-points of its own for the field's response): 6.1 min on 16 vCPUs (Intel Xeon).", "Our DFT code, RPA@r²SCAN dielectric matrix at one q-point with its ground state (13 atoms, 2 k-points, 1,496 empty bands, 150 eV screening cutoff): 63 s on 16 vCPUs (Intel Xeon).", "Our DFT code, DD-RSH-CAM single point (13 atoms, 48 k-points): 3.4 min on 16 vCPUs (AMD EPYC).", "Our DFT code, DD-RSH-CAM's screened stand-in single point with band energies (13 atoms, 48 k-points, bands at 3 k-points): 6.7 min on 16 vCPUs (Intel Xeon).", "Our DFT code, r²SCAN single point, 2 runs (13 atoms): 13 s (30 k-points) and 20 s (120 k-points) on 4 vCPUs (Intel Xeon).", "Our DFT code, r²SCAN single point with band energies, 2 runs (13 atoms, 72 k-points): 12 s (bands at 37 k-points) and 16 s (bands at 117 k-points) on 16 vCPUs (AMD EPYC).", "Our DFT code, r²SCAN single point with band energies, 2 runs (13 atoms): 17 s (60 k-points, bands at 4 k-points) and 19 s (72 k-points, bands at 17 k-points) on 4 vCPUs.", "Our DFT code, HSE06 single point with band energies (13 atoms, 48 k-points, bands at 3 k-points): 7.1 min on 16 vCPUs (Intel Xeon).", "Our DFT code, r²SCAN DFPT Γ-point phonons, permittivity and Born charges with their ground state (13 atoms, 72 k-points, 252-point k-mesh for the density and further k-points of its own for the field's response): 5.4 min on 16 vCPUs (Intel Xeon).", "pydefect, finite-size charge corrections, 13 runs: 2 to 3 s each on 4 vCPUs, summing to 33 s.", "Its runs, timed or not, include those on the perfect crystal, and the semilocal search for the defect's structures."]}}